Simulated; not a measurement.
{"formula": "La4MnOSe6", "space_group": "P6_3mc", "property": "magnetic ordering temperature, exchange couplings and magnons", "method": {"name": "r²SCAN fit to collinear orders' energies, with a classical Monte Carlo", "program": "The DFT code and UppASD 6.0.2", "known_error": "On insulators in our tests, it came within a quarter of the measured ordering temperature for 8 of 17, and was mostly too high."}, "notes": ["The couplings are from the energies of collinear orders, with the relaxed crystal held. 10 runs were made, in cells of up to 48 atoms. The k-meshes have 8 to 36 points.", "The Curie–Weiss temperature is much rougher than an ordering temperature, and can have the wrong sign where couplings compete.", "A coupling's neighbours are the number of such pairs that an atom of its first site has, on average.", "With the same couplings, quantum spins S would have mean-field and Curie–Weiss temperatures (S + 1)/S times as large as these classical ones.", "For Cr, Mn, Fe and Ni, r²SCAN's couplings are about 1.2 to 2.2 times too strong (judging by Alaei et al., arXiv:2504.15764). Classical spins order too low, which partly hides that in the temperature.", "The remaining notes are on the crystal's structure and ground state.", "r²SCAN can choose the wrong magnetic order, or give one to a crystal that really has none."], "caution": "Some of these results are doubtful; see the notes after them.", "values": {"neel_temperature_K": null, "mean_field_temperature_K": 83, "curie_weiss_temperature_K": -94, "model_keeps_the_order": true, "magnon_bandwidth_meV": 8.0, "fastest_magnon_speed_km_per_s": 4.3, "mean_spins_with_what_they_induce_μB": {"Mn": 5.0}, "chief_couplings": [{"pair": "Mn–Mn", "distance_Å": 3.56, "neighbours": 2, "spins": "opposed", "J_meV": -11.4}, {"pair": "Mn–Mn", "distance_Å": 7.11, "neighbours": 2, "spins": "parallel", "J_meV": -0.7}]}, "structure": {"cell": {"a": 9.814, "c": 7.114}, "sites": [["La", "2b", "1/3", "2/3", 0], ["La", "6c", 0.1999, 0.8001, 0.4524], ["Mn", "2a", 0, 0, 0.2789], ["O", "2b", "1/3", "2/3", 0.3362], ["Se", "6c", 0.1247, 0.8753, 0.0552], ["Se", "6c", 0.47, 0.53, 0.7373]], "relaxed_in": "r²SCAN", "starting_structure": "a measured one from the Crystallography Open Database"}, "ground_state": {"method": "r²SCAN", "program": "dft", "energy_above_hull_meV_per_atom": 5, "magnetic_order": "antiferromagnetic"}, "notes_on_the_results": {"notes": ["They are fitted to E = −Σ J e·e over pairs of unit vectors, so a positive J favours parallel spins. There are 3 couplings, out to 9.8 Å, which take in those of longer bonds. Of the couplings, 1 is too small to tell from none, and taken as none. The fit misses the energies by 0.24 meV per spin, where those energies span 23 meV per spin. So large a misfit could hide weak couplings that matter, so the results are rough.", "All of one atom's couplings add up to: Mn +21.4 meV. In such a sum each counts as positive where it favours this order. In the model, parallel spins lie 23 meV per spin above this order, with the structure held.", "In the model this order is stable against every small turn, so no spiral, canting or other order lies lower.", "In a classical Monte Carlo (UppASD) it orders at 2.7 K, against 83 K in mean field. Its couplings of over a twentieth of the strongest join the spins only into chains. The Monte Carlo's figure then rests on what little holds the order together, and on the shape of the sample that was simulated, so it isn't given as a value. Whether and where the real crystal orders would also depend on quantum fluctuations and on the anisotropy, which is left out.", "The magnons are from linear spin-wave theory without anisotropy. The long waves' speed in the slowest direction couldn't be settled.", "The remaining notes are on the crystal's structure and ground state.", "Without a U, the gap in r²SCAN of a compound with moments on an open d shell can be several times too narrow."]}, "run_times": {"this_property": ["r²SCAN single point, 9 runs (spin-polarised): from 20 s to 71 s (both of those: 48 atoms, 8 k-points) on 16 vCPUs, summing to 6.2 min.", "r²SCAN single point (24 atoms, 36 k-points, spin-polarised): 64 s on 4 vCPUs (AMD EPYC).", "UppASD, classical Heisenberg Monte Carlo temperature scan with the model's ground state and spin waves (2 spins and 4 couplings per cell, supercells of some thousands of spins): 20 s on 16 vCPUs (Intel Xeon).", "Together these used 1.8 vCPU-hours."]}}